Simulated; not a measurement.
{"formula": "ZnCoSnF6", "space_group": "P312", "property": "magnetic ground state among collinear orders", "method": {"name": "r²SCAN+U (U = 2.3 eV on Co)", "program": "dft", "known_error": "On oxides and halides with a U in our tests, it told rightly whether a magnet has a net moment or is an antiferromagnet in 158 of 184, missed measured ordered moments by 0.3 μB on average, and gave an order to 10 of 11 that really have none. Its competing phases and elements may have used one too. Put on one zero, their energies agreed within 0.13 meV per atom in nine of ten, but about one magnetic run in fifty ended in another state."}, "notes": ["The moments are spins alone, and a site's is that within a sphere whose radius is about 0.4 of its atom's shortest bond.", "The values with spin–orbit coupling rest on a further run, with no atom moved and the spins started along c. All the others leave it out.", "In our tests on five chlorides and bromides, the gap in r²SCAN with a U was up to 1.5 eV too narrow. We have tested no fluoride, whose gap may be several eV too narrow."], "caution": "Some of these results are doubtful; see the notes after them.", "structure": {"cell": {"a": 5.366, "c": 5.081}, "sites": [["Zn", "1a", 0, 0, 0], ["Co", "1c", "1/3", "2/3", 0], ["Sn", "1f", "2/3", "1/3", 0.5], ["F", "6l", 0.0252, 0.3317, 0.7851]], "relaxed_in": "r²SCAN+U (U = 2.3 eV on Co)", "starting_structure": "a calculated one from the Alexandria database"}, "values": {"magnetic_order": "antiferromagnetic", "kind_of_order_is_decided_in_this_method": false, "net_moment_μB_per_formula_unit": 0.0, "site_moments_μB": {"Co": [2.65, -2.65]}, "with_spin_orbit": {"sizes_of_spin_moments_μB": {"Co": 2.64}}, "without_it_on_the_same_k_points": {"sizes_of_spin_moments_μB": {"Co": 2.65}}, "list_of_orders": [{"order": "the ground state's order (spins opposed in all of the Co–Co pairs at 5.08 Å and 2/3 at 5.37 Å)", "energy_meV_per_magnetic_atom": -0.4}, {"order": "spins opposed in all of the Co–Co pairs at 5.08 Å and none at 5.37 Å", "energy_meV_per_magnetic_atom": -0.3}, {"order": "spins opposed in half of the Co–Co pairs at 5.08 Å and 2/3 at 5.37 Å", "energy_meV_per_magnetic_atom": -0.3}, {"order": "spins opposed in none of the Co–Co pairs at 5.08 Å and 2/3 at 5.37 Å", "energy_meV_per_magnetic_atom": -0.2}, {"order": "parallel spins", "energy_meV_per_magnetic_atom": 0}]}, "ground_state": {"method": "r²SCAN+U", "program": "dft", "energy_above_hull_meV_per_atom": 54}, "notes_on_the_results": {"notes": ["By their coarse meshes of k-points, the list's energies can be several meV off.", "The lowest orders that were compared lie within 1 meV per magnetic atom of each other, so in this method the crystal would order only below about 10 K, if at all, unless other pairs of spins couple more strongly.", "The magnetic order is undecided, since the lowest states are too close to rank with confidence. One of them has a net moment of 3.0 μB per formula unit, and the values are for another. Spins are opposed in all of the Co–Co pairs at 5.08 Å and in 2/3 at 5.37 Å. The spins form alternating (101) layers, 3.4 Å apart.", "This is the lowest state found from six collinear starts. The list's distances and energies, per Co, are from rougher runs with fewer k-points, on the structure relaxed from parallel spins. With the full k-points, and relaxed only where that promised a gain, this state lies 0.4 meV per Co below parallel spins. Relaxing this order promised next to no gain, so its structure is the one to which the parallel start relaxed. The gap depends on the order: in r²SCAN+U and on the same k-points, another state, with a net moment of 3.0 μB per formula unit, has a gap that is 0.09 eV narrower. The list leaves out the state without moments, which lies at +2867.", "The electrons with a U may settle in several states, and this is the lowest that a search found in this cell."]}}